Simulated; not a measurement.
{"formula": "LiBiMnF6", "space_group": "P-31c", "property": "relaxed structure and formation energy", "method": {"name": "r²SCAN+U (U = 1.7 eV on Mn)", "program": "dft", "known_error": "On oxides and halides with a U in our tests, it missed measured formation enthalpies by 0.03 eV per atom and volumes by 1% on average. Its competing phases and elements may have used any of our builds. Put on one zero, their energies agreed within 0.13 meV per atom in nine of ten, but about one magnetic run in fifty ended in another state."}, "notes": ["A learned potential took the relaxation's first steps, and DFT finished it. No distortion of lower symmetry was looked for, except any that an order of spins or orbitals brings, so the crystal may be unstable against one.", "The values with spin–orbit coupling rest on a further run, with no atom moved and the spins started along c. All the others leave it out. In our tests on four compounds of Pb, formation energies lay 0.12 eV per atom below measured enthalpies on average without the coupling, and 0.03 below with it.", "The hull is built from a list of measured and predicted phases of these elements, in the same method. Most of those were relaxed by a learned potential and then loosely by DFT, which in a few left the potential's cell as it was.", "The energies of the metals with a U, and of O₂, F₂ and Cl₂, each have a shift that is fitted to measured formation enthalpies.", "In our tests on fluorides of Cr and Co, the method favoured the metal's higher valence by about 0.2 eV per metal atom, which bears on the energy above the hull.", "The formation energy is relative to bcc Li, rhombohedral Bi, Mn's fitted energy and F₂'s fitted energy.", "Our list of phases has no other structure of this formula, so none was compared.", "In our tests on five chlorides and bromides, the gap in r²SCAN with a U was up to 1.5 eV too narrow. We have tested no fluoride, whose gap may be several eV too narrow.", "With spin–orbit coupling a gap in r²SCAN+U is usually too narrow, so it needn't be nearer the real one than the gap without.", "r²SCAN+U can choose the wrong magnetic order, or give one to a crystal that really has none."], "caution": "Some of these results are doubtful; see the notes after them.", "structure": {"cell": {"a": 5.292, "c": 9.973}, "sites": [["Li", "2c", "1/3", "2/3", 0.25], ["Bi", "2b", 0, 0, 0], ["Mn", "2d", "2/3", "1/3", 0.25], ["F", "12i", 0.011, 0.3532, 0.1358]], "relaxed_in": "r²SCAN+U (U = 1.7 eV on Mn)", "before_relaxation": {"source": "a calculated one from the Alexandria database", "space_group": "P-31c", "cell": {"a": 5.384, "c": 10.056}, "sites": [["Li", "2c", "1/3", "2/3", 0.25], ["Bi", "2b", 0, 0, 0], ["Mn", "2d", "2/3", "1/3", 0.25], ["F", "12i", 0.008, 0.349, 0.1352]]}}, "values": {"formation_energy_eV_per_atom": -2.828, "energy_above_hull_meV_per_atom": 33, "band_gap_eV": 3.9, "gap_is_direct": false, "least_direct_gap_eV": 4.09, "density_g_per_cm3": 5.28, "volume_Å3_per_atom": 13.44, "magnetic_order": "antiferromagnetic", "kind_of_order_is_decided_in_this_method": false, "net_moment_μB_per_formula_unit": 0.0, "formation_energy_with_spin_orbit_eV_per_atom": -2.76, "band_gap_with_spin_orbit_eV": 2.94, "dimensions_of_bonding": 3, "is_polar": false, "nearest_neighbours_Å": {"Li–F": 2.03, "Mn–F": 2.11, "Bi–F": 2.29}, "neighbours": {"Li": "6 F at 2.03 Å [LiF₆ octahedron]", "Bi": "6 F at 2.29 Å [BiF₆ octahedron]", "Mn": "6 F at 2.11 Å [MnF₆ octahedron, angles 83 to 94°]", "F": "1 Li at 2.03 Å, 1 Mn at 2.11 Å and 1 Bi at 2.29 Å"}, "shortest_distances_of_other_pairs_Å": {"Li–Mn": 3.06, "Li–Bi": 3.94, "Bi–Mn": 3.94}, "lowest_mixture_of_other_formulas": [{"formula": "LiBiF4", "space_group": "I4_1/a", "share_of_atoms": 0.667, "formation_energy_eV_per_atom": -2.814, "structure_is_from": "the Materials Project"}, {"formula": "MnF2", "space_group": "P4_2/mnm", "share_of_atoms": 0.333, "formation_energy_eV_per_atom": -2.953, "structure_is_from": "the Materials Project"}], "energy_above_that_mixture_meV_per_atom": 33}, "notes_on_the_results": {"notes": ["The lowest orders that were compared lie within 1 meV per magnetic atom of each other, so in this method the crystal would order only below about 10 K, if at all, unless other pairs of spins couple more strongly.", "Through its 6 F, Li shares edges with 3 Mn, and corners with 6 Bi. Through its 6 F, Bi shares corners with 6 Li and 6 Mn. Through its 6 F, Mn shares edges with 3 Li, and corners with 6 Bi.", "The magnetic order is undecided, since the lowest states are too close to rank with confidence.", "The gap depends on the order: in r²SCAN+U and on the same k-points, another state, with a net moment of 5.0 μB per formula unit, has a gap that is 0.25 eV narrower.", "Occupations of the d shells' natural orbitals, out of 1 for each spin, with U = 1.7 eV on Mn: Mn, majority 1.00 × 3, 0.99 × 2 and minority 0.07 × 2, 0.02 × 3.", "The band gap is indirect, from a point near k = (0.33, 0.33, 0.49) to Γ. The least direct gap lies at Γ. Here k is in the reciprocal axes of the conventional cell."]}, "run_times": {"relaxation_and_ground_state": ["The learned potential PET-OMat, first guess at the structure, which DFT may not use (18 atoms): 11 s on 4 vCPUs (AMD EPYC).", "r²SCAN+U single point, 5 runs (18 atoms, spin-polarised): from 12 s (48 k-points) to 18 s (96 k-points, light settings) on 4 vCPUs (Intel Xeon), summing to 77 s.", "r²SCAN+U single point, 6 runs (spin-polarised): from 11 s (18 atoms, 196 k-points) to 22 s (36 atoms, 48 k-points, light settings) on 16 vCPUs (Intel Xeon), summing to 92 s.", "r²SCAN+U relaxation (18 atoms, 48 k-points, spin-polarised, 5 steps): 6 s on 16 vCPUs (AMD EPYC).", "r²SCAN+U single point with band energies, 3 runs (18 atoms, 196 k-points, spin-polarised): from 7 s (bands at 22 k-points) to 31 s (bands at 52 k-points) on 16 vCPUs, summing to 63 s.", "r²SCAN+U single point with band energies (18 atoms, 32 k-points, bands at 10 k-points, spin-polarised): 29 s on 4 vCPUs (Intel Xeon).", "r²SCAN+U+SOC single point with band energies, 2 runs (18 atoms, 32 k-points): 13 s (with a search for the band edges over many further k-points) and 26 s (bands at 10 k-points) on 16 vCPUs.", "Together these used 61 vCPU-minutes."]}}